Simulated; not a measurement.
{"material": "amorphous Ti₀.₇Ge₀.₃O₂ on InGaP₂", "family": "amorphous insulators on silicon, germanium and other cubic channels", "design": {"channel": "InGaP2", "host": "Ti", "guest": "Ge", "share": 0.3, "nitrogen": 0}, "what": "one cell of amorphous Ti₀.₇Ge₀.₃O₂", "formula": "Ti25Ge11O72", "method": "Quenched from the melt with the learned potential PET-MAD, which also gave the vibrations, and relaxed with its cell in r²SCAN (our DFT code). The gap with vibrations is from one snapshot, so its difference from the gap at rest is noisy. A gap is at Γ. It passes over one filled level for every 20 anions, and up to as many empty ones that are spread over fewer than ten atoms. The number of empty levels that are passed over is 3 in r²SCAN, 3 in HSE06, and in dielectric-dependent PBE0 3 at rest and 1 in the snapshot. So those four gaps may not all end on the same level. With 1 empty level passed over in each, and the same filled ones, the gaps would be 3.68, 4.92, 6.00 and 5.61 eV. Our DFT code is version 0.2.0, and VASP is version 6.6.1, in our patched build r10. PET-MAD gives forces in two ways, as the gradient of its energy and by a quicker direct prediction, which needn't agree with it. This cell was quenched with the gradient, and the glasses in the method's own check against measurements with the direct forces. The optical permittivity is from r²SCAN in VASP.", "check_against_measurements": {"summary": "This method failed its check, against internal photoemission from one group on 12 channels and photoemission from seven groups on silicon. Between channels, a change in the insulator's conduction edge over the channel's valence edge was 0.68 eV off (root mean square), where 0.5 was allowed and predicting no change gives 0.70. A change of insulator was 0.69 eV off for electrons, against 0.64, and 0.87 for holes, against 0.92. Without silica, both were about twice as far off as predicting no change. Against internal photoemission, the conduction edges of insulators other than silica lay 0.5 eV too low on silicon, on average, and 0.5 eV too high on germanium. Barriers for holes were 0.7 eV too high on average, and Al₂O₃'s and HfO₂'s on silicon 0.9 to 2.3 eV too high. Nine of the alloy channels weren't compared, SiGe among them. The channel's gap, which the barrier for electrons subtracts, is unchecked, as are the density, the permittivity and the bonds.", "properties": {}}, "caveats": ["By our own rule, a cell is partly crystallised if its cations' strongest Bragg peak is over half a perfect crystal's. Glassy ones have 0.15 to 0.4 of it, and some lie between.", "The hybrid's gaps of these glasses can miss those of real films by about 2 eV either way. Silica's is 9.9 eV against a measured 8.9 (Afanas'ev and Stesmans, 2000)."], "quench_ps": 14.7, "partly_crystallised": false, "density_g_cm3": 3.121, "optical_permittivity_zz": 3.559, "gap_ev": {"r2scan": 3.787, "hse06": 5.027, "dielectric_dependent_pbe0": 6.108, "dielectric_dependent_pbe0_with_vibrations": 5.61}, "cations": {"Ge": {"anions_around": 4.182, "median_bond_angstrom": 1.753}, "Ti": {"anions_around": 4.96, "median_bond_angstrom": 1.858}}, "largest_force_left_ev_angstrom": 0.039, "structure_from_learned_potential": {"lattice_angstrom": [[11.89, 0.0, 0.0], [0.0, 11.89, 0.0], [0.0, 0.0, 11.89]], "sites_fractional": [["O", 0.8239, 0.7067, 0.6866], ["O", 0.1403, 0.4171, 0.3033], ["Ge", 0.6654, 0.1477, 0.0044], ["O", 0.1908, 0.1317, 0.7125], ["O", 0.825, 0.6052, 0.9053], ["O", 0.2561, 0.9147, 0.2633], ["O", 0.7493, 0.1473, 0.3766], ["O", 0.8547, 0.465, 0.7143], ["O", 0.4677, 0.5902, 0.7999], ["Ti", 0.208, 0.8667, 0.6226], ["O", 0.1393, 0.8821, 0.7873], ["Ti", 0.2604, 0.5304, 0.2835], ["O", 0.8094, 0.6288, 0.4595], ["O", 0.1999, 0.6692, 0.2613], ["O", 0.1886, 0.3723, 0.5469], ["O", 0.9765, 0.2692, 0.9113], ["O", 0.6855, 0.0851, 0.1496], ["O", 0.0414, 0.6438, 0.7611], ["Ti", 0.7585, 0.6385, 0.0351], ["O", 0.6947, 0.9398, 0.3324], ["O", 0.3159, 0.9681, 0.6005], ["O", 0.1258, 0.1001, 0.9185], ["Ti", 0.507, 0.498, 0.6785], ["Ti", 0.1245, 0.254, 0.9517], ["Ti", 0.051, 0.0157, 0.2248], ["Ge", 0.7313, 0.0117, 0.4557], ["O", 0.626, 0.0339, 0.5573], ["O", 0.8637, 0.0228, 0.5174], ["Ti", 0.5878, 0.9653, 0.2234], ["O", 0.464, 0.0259, 0.2717], ["Ti", 0.7346, 0.9226, 0.9066], ["Ti", 0.1459, 0.7213, 0.8366], ["Ti", 0.2025, 0.2722, 0.2213], ["Ge", 0.3303, 0.3649, 0.5824], ["Ge", 0.8773, 0.1796, 0.8516], ["O", 0.7378, 0.2976, 0.5579], ["O", 0.1482, 0.217, 0.363], ["O", 0.5111, 0.8434, 0.6676], ["O", 0.3507, 0.2003, 0.2], ["Ge", 0.6332, 0.9101, 0.6408], ["O", 0.0422, 0.9761, 0.3692], ["O", 0.1835, 0.8038, 0.4873], ["Ti", 0.2512, 0.7864, 0.3486], ["Ge", 0.6979, 0.3772, 0.1262], ["O", 0.6562, 0.5127, 0.6038], ["O", 0.7191, 0.927, 0.7578], ["O", 0.4141, 0.561, 0.2533], ["Ge", 0.826, 0.7438, 0.5462], ["Ge", 0.9611, 0.8121, 0.0358], ["O", 0.7757, 0.2521, 0.7788], ["Ti", 0.7301, 0.3718, 0.6943], ["O", 0.5469, 0.8551, 0.1352], ["O", 0.2881, 0.5462, 0.4282], ["Ti", 0.5174, 0.7611, 0.0129], ["O", 0.3895, 0.7529, 0.3958], ["O", 0.5958, 0.6219, 0.0596], ["O", 0.023, 0.899, 0.1361], ["O", 0.7288, 0.2823, 0.0168], ["Ti", 0.4629, 0.5491, 0.1098], ["Ti", 0.4295, 0.733, 0.7422], ["O", 0.4014, 0.4463, 0.9938], ["O", 0.7742, 0.2964, 0.2333], ["O", 0.1944, 0.3764, 0.8838], ["O", 0.9242, 0.1043, 0.2032], ["O", 0.7213, 0.4357, 0.379], ["O", 0.9495, 0.8017, 0.4972], ["Ti", 0.4079, 0.3055, 0.0878], ["Ti", 0.792, 0.309, 0.4212], ["O", 0.4577, 0.6424, 0.5997], ["O", 0.5515, 0.3927, 0.1441], ["O", 0.7947, 0.0905, 0.9435], ["O", 0.3546, 0.4236, 0.7198], ["O", 0.3277, 0.2229, 0.9791], ["Ti", 0.424, 0.0999, 0.9482], ["O", 0.3042, 0.3946, 0.1775], ["Ge", 0.7921, 0.1495, 0.2323], ["Ge", 0.9864, 0.9438, 0.4996], ["O", 0.8647, 0.7232, 0.1044], ["Ti", 0.3304, 0.1055, 0.6691], ["O", 0.0712, 0.7453, 0.9676], ["Ti", 0.8928, 0.599, 0.7692], ["O", 0.77, 0.5012, 0.1095], ["O", 0.3974, 0.6754, 0.061], ["O", 0.5972, 0.0249, 0.9474], ["O", 0.2777, 0.7505, 0.712], ["Ti", 0.3082, 0.4738, 0.8667], ["O", 0.2421, 0.607, 0.8789], ["O", 0.5769, 0.6157, 0.3987], ["Ti", 0.0919, 0.0344, 0.785], ["O", 0.8822, 0.8885, 0.9374], ["O", 0.5241, 0.2018, 0.0261], ["O", 0.9408, 0.3282, 0.4379], ["O", 0.0782, 0.9674, 0.6091], ["O", 0.1734, 0.0989, 0.1833], ["O", 0.7158, 0.843, 0.533], ["O", 0.4112, 0.0858, 0.7989], ["Ge", 0.6861, 0.5486, 0.4639], ["O", 0.3709, 0.2238, 0.5828], ["O", 0.4573, 0.8026, 0.8805], ["Ti", 0.432, 0.6145, 0.4504], ["O", 0.5909, 0.3924, 0.7558], ["O", 0.1136, 0.2874, 0.0997], ["O", 0.9469, 0.0796, 0.7699], ["Ti", 0.0957, 0.339, 0.4281], ["O", 0.3639, 0.0019, 0.05], ["O", 0.6808, 0.7899, 0.9632], ["Ti", 0.3232, 0.0352, 0.1929], ["O", 0.4475, 0.4396, 0.5303]]}, "structure_after_r2scan": {"lattice_angstrom": [[11.63, -0.19, 0.085], [-0.19, 11.849, 0.123], [0.085, 0.123, 12.156]], "sites_fractional": [["O", 0.8022, 0.7019, 0.698], ["O", 0.1465, 0.4084, 0.3013], ["Ge", 0.6718, 0.1443, 0.0099], ["O", 0.2084, 0.1354, 0.7164], ["O", 0.8108, 0.5981, 0.9078], ["O", 0.2604, 0.9106, 0.2617], ["O", 0.7342, 0.1495, 0.3796], ["O", 0.8519, 0.4634, 0.7176], ["O", 0.4625, 0.5829, 0.7978], ["Ti", 0.2074, 0.8752, 0.6175], ["O", 0.1281, 0.8861, 0.7711], ["Ti", 0.2623, 0.5323, 0.2882], ["O", 0.816, 0.6448, 0.4677], ["O", 0.199, 0.6684, 0.266], ["O", 0.1939, 0.351, 0.5377], ["O", 0.9809, 0.2702, 0.9067], ["O", 0.6861, 0.0817, 0.1529], ["O", 0.032, 0.6489, 0.7651], ["Ti", 0.7525, 0.6392, 0.0363], ["O", 0.689, 0.9374, 0.338], ["O", 0.3281, 0.97, 0.6005], ["O", 0.1205, 0.0949, 0.9111], ["Ti", 0.5064, 0.4998, 0.6732], ["Ti", 0.1301, 0.2491, 0.9469], ["Ti", 0.0419, 0.0164, 0.2262], ["Ge", 0.7277, 0.0114, 0.4564], ["O", 0.6246, 0.0368, 0.5608], ["O", 0.8689, 0.0316, 0.5017], ["Ti", 0.5847, 0.9576, 0.2268], ["O", 0.4644, 0.0308, 0.264], ["Ti", 0.7328, 0.923, 0.9079], ["Ti", 0.1445, 0.7255, 0.8316], ["Ti", 0.2052, 0.274, 0.2133], ["Ge", 0.3351, 0.3578, 0.5808], ["Ge", 0.8791, 0.1813, 0.8469], ["O", 0.7337, 0.2953, 0.5628], ["O", 0.1454, 0.2049, 0.351], ["O", 0.5101, 0.8432, 0.6787], ["O", 0.3508, 0.2047, 0.189], ["Ge", 0.6336, 0.9165, 0.6482], ["O", 0.0386, 0.9515, 0.3619], ["O", 0.1855, 0.8066, 0.4887], ["Ti", 0.2515, 0.7855, 0.3515], ["Ge", 0.6999, 0.3769, 0.1272], ["O", 0.6586, 0.5149, 0.6036], ["O", 0.719, 0.9367, 0.7616], ["O", 0.4197, 0.5634, 0.2598], ["Ge", 0.8249, 0.7496, 0.5639], ["Ge", 0.9636, 0.8197, 0.0278], ["O", 0.7675, 0.2508, 0.7859], ["Ti", 0.7248, 0.3675, 0.696], ["O", 0.5399, 0.8473, 0.1404], ["O", 0.2856, 0.5471, 0.4306], ["Ti", 0.5086, 0.7548, 0.0196], ["O", 0.3939, 0.7569, 0.3952], ["O", 0.5862, 0.6177, 0.0624], ["O", 0.013, 0.9109, 0.1283], ["O", 0.7404, 0.2792, 0.0281], ["Ti", 0.4496, 0.538, 0.1159], ["Ti", 0.424, 0.73, 0.7486], ["O", 0.4027, 0.4414, 0.9825], ["O", 0.7643, 0.3009, 0.2406], ["O", 0.1987, 0.3722, 0.8767], ["O", 0.9211, 0.1135, 0.2208], ["O", 0.7343, 0.4438, 0.3876], ["O", 0.9589, 0.8123, 0.5444], ["Ti", 0.4111, 0.304, 0.0719], ["Ti", 0.7869, 0.3083, 0.4274], ["O", 0.4539, 0.6451, 0.6017], ["O", 0.5498, 0.3886, 0.1371], ["O", 0.8005, 0.0906, 0.9448], ["O", 0.3496, 0.4232, 0.7115], ["O", 0.3298, 0.2149, 0.969], ["Ti", 0.4282, 0.0934, 0.9453], ["O", 0.3142, 0.4047, 0.1676], ["Ge", 0.7838, 0.1548, 0.2396], ["Ge", 0.9916, 0.9507, 0.4983], ["O", 0.8654, 0.7261, 0.0959], ["Ti", 0.348, 0.1032, 0.6719], ["O", 0.0802, 0.7584, 0.9646], ["Ti", 0.8812, 0.5977, 0.7749], ["O", 0.7704, 0.5056, 0.1155], ["O", 0.3841, 0.6641, 0.0656], ["O", 0.5991, 0.0196, 0.9569], ["O", 0.2733, 0.7578, 0.7127], ["Ti", 0.313, 0.4776, 0.8584], ["O", 0.2397, 0.6074, 0.8698], ["O", 0.5819, 0.6207, 0.4051], ["Ti", 0.0927, 0.0398, 0.7765], ["O", 0.8849, 0.8907, 0.9279], ["O", 0.5285, 0.2007, 0.0182], ["O", 0.9408, 0.3159, 0.4361], ["O", 0.0939, 0.9929, 0.592], ["O", 0.1711, 0.0942, 0.1789], ["O", 0.7171, 0.8502, 0.5429], ["O", 0.4271, 0.076, 0.7989], ["Ge", 0.6935, 0.555, 0.467], ["O", 0.3916, 0.2234, 0.5849], ["O", 0.449, 0.7908, 0.8864], ["Ti", 0.4328, 0.619, 0.4552], ["O", 0.5824, 0.3892, 0.7519], ["O", 0.1209, 0.2854, 0.0924], ["O", 0.9478, 0.0914, 0.7573], ["Ti", 0.0985, 0.3228, 0.422], ["O", 0.3606, 0.9964, 0.0477], ["O", 0.6758, 0.7893, 0.9664], ["Ti", 0.3214, 0.0336, 0.1867], ["O", 0.4508, 0.4436, 0.5278]]}, "run_times": ["r²SCAN and HSE06 on the channel's crystal in our DFT code (8 atoms): 85 s on 16 vCPUs (Intel Xeon).", "melt and quench of the insulator on the channel with PET-MAD, 10 runs (238 atoms): 1,126 to 1,318 s each on 16 vCPUs (AMD EPYC).", "r²SCAN relaxation of the stack in our DFT code, 10 runs (238 atoms): 188 to 605 s each on 16 vCPUs (AMD EPYC, Intel Xeon).", "melt, quench and vibrations of the glass with PET-MAD, on its energy's gradient, 6 runs (108 atoms): 3,731 to 4,130 s each on 4 vCPUs (AMD EPYC).", "r²SCAN relaxation of the glass in our DFT code, 6 runs (108 atoms): 197 to 462 s each on 16 vCPUs (AMD EPYC).", "levels of the glass in our DFT code, once with HSE06 and twice with dielectric-dependent PBE0, 6 runs (108 atoms): 349 to 421 s each on 16 vCPUs (AMD EPYC)."]}